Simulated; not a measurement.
{"formula": "Nb3V2Ru", "space_group": "Cmmm", "property": "electric field gradients and quadrupole couplings", "method": {"name": "r²SCAN", "program": "dft", "known_error": "In our tests on 74 crystals, none a known magnet or with a U, 83 quadrupole couplings lay typically 10% from the measured ones, but small ones can be far off, and in four salts with nearly degenerate d orbitals Fe's Mössbauer splittings were mostly 1.6 to 3 times too large."}, "notes": ["The gradients are for atoms at rest. Vzz is the tensor's principal value of largest size. A coupling is the size of eQVzz/h, for the isotope's tabulated quadrupole moment Q (Stone, IAEA, INDC(NDS)-0833, 2021). A site's number counts its element's sites in the structure's order.", "The gradients are those of the magnetic state, whose order, uneven filling of the orbitals or slight distortion can give a site a gradient or an asymmetry that the structure's symmetry forbids. Where it makes a site's atoms differ, the largest is given. An NQR line leaves out the hyperfine field of that order, which would split it."], "caution": "Some of these results are doubtful; see the notes after them.", "values": {"sites": {"Nb1": {"Vzz_1e21_V_per_m2": -1.79, "asymmetry": 0.81, "Vzz_axis": "along a", "isotope": "93Nb", "quadrupole_coupling_size_MHz": 13.9, "highest_NQR_line_MHz": 2.19}, "Nb2": {"Vzz_1e21_V_per_m2": 1.59, "asymmetry": 0.85, "Vzz_axis": "along a", "isotope": "93Nb", "quadrupole_coupling_size_MHz": 12.3, "highest_NQR_line_MHz": 1.93}, "V": {"Vzz_1e21_V_per_m2": -1.32, "asymmetry": 0.09, "isotope": "51V", "quadrupole_coupling_size_MHz": 1.66, "highest_NQR_line_MHz": 0.356}, "Ru": {"Vzz_1e21_V_per_m2": 5.78, "asymmetry": 0.04, "isotope": "101Ru", "quadrupole_coupling_size_MHz": 64.3, "highest_NQR_line_MHz": 19.3}}}, "structure": {"cell": {"a": 4.46, "b": 13.391, "c": 3.152}, "sites": [["Nb", "2a", 0, 0, 0], ["Nb", "4i", 0, 0.3331, 0], ["V", "4j", 0, 0.167, 0.5], ["Ru", "2c", 0.5, 0, 0.5]], "relaxed_in": "r²SCAN", "starting_structure": "a calculated one from the Alexandria database"}, "ground_state": {"method": "r²SCAN", "program": "dft", "energy_above_hull_meV_per_atom": 58, "magnetic_order": "antiferromagnetic"}, "notes_on_the_results": {"notes": ["At Nb1, a coarser mesh of k-points changes the gradient by 6%.", "At Nb2, a coarser mesh of k-points changes the gradient by 9%.", "By Löwdin's projections, Nb1's d orbitals hold 4.32 electrons, and dxy + dx²−y² − (dxz + dyz)/2 − dz² is +0.20, with z along the axis of Vzz; Nb2's d orbitals hold 4.40 electrons, and dxy + dx²−y² − (dxz + dyz)/2 − dz² is −0.09, with z along the axis of Vzz. These counts move charge from anions to cations, so they compare only between sites with like neighbours, and to about 0.03 electron. A positive imbalance makes Vzz more positive, but uneven p orbitals, which aren't counted, often outweigh it.", "At V and Ru, a coarser mesh of k-points may change the gradient by up to a quarter, or by 0.04 × 10²¹ V/m² where it is small.", "Where the asymmetry is near 1, Vzz's sign and axis say little.", "The remaining notes are on the crystal's structure and ground state.", "Only some starts reach its moments, and DFT often gives such a metal moments that the real one lacks, so this one's may not be real."]}, "run_times": {"this_property": ["r²SCAN single point with electric field gradients, 2 runs (12 atoms, spin-polarised): 25 s (480 k-points) and 46 s (960 k-points) on 16 vCPUs (AMD EPYC).", "r²SCAN single point (12 atoms, 480 k-points, spin-polarised): 31 s on 16 vCPUs (AMD EPYC).", "Together these used 27 vCPU-minutes."]}}